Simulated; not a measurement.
{"subject": "Diffusion of Zn in place of Rh, with one Rh vacancy, along the Σ3 (112)[1-10] symmetric tilt boundary of RhAl (CsCl type)", "series": ["Vacancies, alone or with a guest, diffusing along the Σ3 (112)[1-10] symmetric tilt boundary of RhAl (CsCl type), in which the moving element changes", "Diffusion of Zn in place of Rh, with one Rh vacancy, along grain boundaries of RhAl (CsCl type), in which the boundary changes"], "method": "Plane-wave PAW r²SCAN, at a cutoff of 450 eV, with no spin–orbit coupling, zero-point energy, tunnelling or entropy. The periodic cell has 192 sites and one defect, 9.9 Å from its images. Its size is fixed, as are the atoms at its second boundary, 14.8 Å away. The perfect crystal's cell has 128 sites, and meshes that are about as dense. The perfect crystal's lowest form was also relaxed in r²SCAN in a cell of 432 sites. That changes its lowest energy by -0.11 eV in r²SCAN, and the segregation energies count from there. PBEsol and RPBE take r²SCAN's change. The perfect crystal's barriers are still the smaller cell's. A learned potential proposed the defect's forms and the hops between them, some of several atoms at once, within about 4.5 Å of the boundary. An optimiser of ours then relaxed on r²SCAN's forces the forms that might be lowest, and the forms and saddles of the lowest routes, aiming at 0.03 eV/Å, on 4 k-points and with a Gaussian smearing of 0.25 eV. Those runs had no spin. It passed by those of the host's hops that the potential, corrected by the case's DFT results, put about 0.3 eV or more under their route's top. Hops in which atoms pass from site to site in a ring round the cell, or that take an antisite about half its width from the rest of the defect, were left out. Each relaxed hop was traced from end to end, in steps that move no atom by more than about 1 Å, so a short one may have no points but its ends and its top. No frequencies were calculated. Each energy is a single point on 22 k-points, with a search for lower electronic states, extrapolated from a smearing of 0.15 eV. There the program solves a few k-points and interpolates to the rest, and the search's trials take a coarser mesh. The other methods are such single points on r²SCAN's deciding structures, on 22 k-points, scaled to their own volume of RhAl: PBEsol (360 eV, lengths × 0.9977) and RPBE (360 eV, lengths × 1.0142). Lengths, charges and moments are r²SCAN's. A route is a chain of hops that carries Zn on without end, at least partly along the named direction, and its migration barrier is its highest point over that defect's lowest form. A guest and its vacancy or extra atom travel together, within about half the cell's width, so routes on which they part are left out. Of the host's atoms only Rh was sent from site to site, so forms and routes with antisites weren't sought, though any that turned up count. They could raise or lower the barrier. Each migration barrier counts from the lowest state in its own cell, so where the boundary binds the mover it can have a higher one than the crystal and still carry more.", "known_errors": "In random cases without a gap, a second search, twice as hard and on another potential, changed the easiest direction's value by 0.03 eV on average (2% of the mean value), and by over 0.1 eV in 4 of 32, and the other direction's by 0.02 eV on average (1% of the mean value), and by over 0.1 eV in 3 of 32. In tests, mostly of metals' grain boundaries, a new search in a cell of about twice the area changed the easiest direction's value by 0.15 eV on average (8% of the mean value), and by over 0.1 eV in 7 of 12, and the other direction's by 0.13 eV on average (6% of the mean value), and by over 0.1 eV in 3 of 11. One ordered boundary or interface at 0 K isn't a real one, which is more disordered and has many routes. ", "lab_check": "Too few measurements could be compared to pass or fail our migration barriers in conducting compounds. The mean error of r²SCAN was 1.56 eV for 3 loosely measured activation energies of guests in films of TiN (205% of their size, with all of ours too high). Such measurements disagree widely, and a film may have open gaps between its grains.", "clean_boundary": {"method": "r²SCAN", "crystal": "CsCl type", "sigma": 3, "disorientation_deg": 60.0, "energy_J_m2": 0.646, "excess_volume_A": 0.18, "work_of_separation_J_m2": 3.93, "roomiest_hole_radius_A": 1.9, "roomiest_hole_radius_in_the_bulk_A": 1.67, "repeat_in_coincidence_cells": 1, "found_by": "A search of 1,212 trials on interatomic potentials, ranked by the learned PET-MAD, varied the grains' slide, the boundary's number of atoms and its repeat, at the crystal's composition. r²SCAN relaxed the lowest candidates, and this is the lowest of those that ended soundly, or the simplest that ties with it."}, "doubts": ["Some of these results are doubtful; see the notes after them."], "in_the_perfect_crystal": [{"defect": "Zn in place of Rh, with one Rh vacancy", "searched": {"PET-MAD": {"starts": 20, "forms": 4, "paths": 14}, "r²SCAN": {"forms": 4, "paths": 2}}, "forms": [{"form": "A", "Zn": {"neighbours_A": {"Al": [2.6, 2.6, 2.61, 2.61, 2.61, 2.61, 2.66, 2.66], "Rh": [2.9, 2.9, 2.94, 2.94, 3.02, 3.02]}, "next_atom_beyond_those_A": 4.17, "Voronoi_volume_A3": 13.6, "from_the_nearest_Rh_site_A": 0.08, "Bader_charge_e": -0.42}, "emptiest_Rh_site_before_it_was_emptied": {"neighbours_A": {"Al": [2.58, 2.58, 2.58, 2.58, 2.58, 2.58, 2.58, 2.58], "Rh": [2.98, 2.98, 2.98, 2.98, 2.98, 2.98]}, "next_atom_beyond_those_A": 4.21, "Voronoi_volume_A3": 13.2}, "nearest_atom_to_that_site_now_A": 2.43, "Zn_to_that_A": 4.13, "over_the_lowest_form_eV": {"r²SCAN": 0.0}}, {"form": "B", "Zn": {"neighbours_A": {"Al": [2.59, 2.59, 2.59, 2.63, 2.64, 2.64, 2.67, 2.69], "Rh": [2.88, 2.88, 2.88, 3.04, 3.04, 3.04]}, "next_atom_beyond_those_A": 4.12, "Voronoi_volume_A3": 13.7, "from_the_nearest_Rh_site_A": 0.12, "Bader_charge_e": -0.44}, "emptiest_Rh_site_before_it_was_emptied": {"neighbours_A": {"Al": [2.58, 2.58, 2.58, 2.58, 2.58, 2.58, 2.58, 2.58], "Rh": [2.98, 2.98, 2.98, 2.98, 2.98, 2.98]}, "next_atom_beyond_those_A": 4.21, "Voronoi_volume_A3": 13.2}, "nearest_atom_to_that_site_now_A": 2.37, "Zn_to_that_A": 5.04, "over_the_lowest_form_eV": {"r²SCAN": 0.05}}, {"form": "C", "Zn": {"neighbours_A": {"Al": [2.61, 2.61, 2.61, 2.61, 2.61, 2.61, 2.61, 2.61], "Rh": [2.86, 2.94, 2.94, 2.94, 2.95]}, "next_atom_beyond_those_A": 4.18, "Voronoi_volume_A3": 13.6, "from_the_nearest_Rh_site_A": 0.04, "Bader_charge_e": -0.9}, "emptiest_Rh_site_before_it_was_emptied": {"neighbours_A": {"Al": [2.58, 2.58, 2.58, 2.58, 2.58, 2.58, 2.58, 2.58], "Rh": [2.98, 2.98, 2.98, 2.98, 2.98, 2.98]}, "next_atom_beyond_those_A": 4.21, "Voronoi_volume_A3": 13.2}, "nearest_atom_to_that_site_now_A": 2.48, "Zn_to_that_A": 3.02, "over_the_lowest_form_eV": {"r²SCAN": 0.07}}], "main_hops": [{"hop": 1, "between_forms": ["C", "C"], "atoms_that_move_A": [["Zn", 3.05]], "Zn_at_the_top": {"neighbours_A": {"Al": [2.32, 2.33, 2.33, 2.33]}, "next_atom_beyond_those_A": 3.33, "Voronoi_volume_A3": 16.9, "Bader_charge_e": -1.07}, "top_over_its_two_ends_eV": {"r²SCAN": [2.24, 2.24]}, "top_over_the_lowest_form_eV": {"r²SCAN": 2.31}}, {"hop": 2, "between_forms": ["A", "C"], "atoms_that_move_A": [["Rh", 3.03]], "Rh_at_the_top": {"neighbours_A": {"Al": [2.32, 2.32, 2.33, 2.33]}, "next_atom_beyond_those_A": 3.28, "Voronoi_volume_A3": 16.9, "Bader_charge_e": -1.79}, "top_over_its_two_ends_eV": {"r²SCAN": [3.59, 3.53]}, "top_over_the_lowest_form_eV": {"r²SCAN": 3.59}}], "lowest_route_in_any_direction": {"hops_in_a_repeat": 5, "repeat_A": 2.98, "highest_hop": 2, "migration_barrier_eV": {"r²SCAN": 3.59, "PBEsol": 3.5, "RPBE": 3.13}}}], "at_the_boundary": [{"defect": "Zn in place of Rh, with one Rh vacancy", "searched": {"PET-MAD": {"starts": 76, "forms": 80, "paths": 546}, "r²SCAN": {"forms": 28, "paths": 20, "further_tops_looked_at": 18}}, "forms": [{"form": "A", "Zn": {"height_A": 1.25, "neighbours_A": {"Rh": [2.56, 2.89, 2.89, 3.03, 3.03, 3.04], "Al": [2.62, 2.65, 2.65, 2.65, 2.66, 2.76, 2.87]}, "next_atom_beyond_those_A": 3.58, "Voronoi_volume_A3": 14.6, "from_the_nearest_Rh_site_A": 0.15, "Bader_charge_e": -0.22}, "emptiest_Rh_site_before_it_was_emptied": {"height_A": 1.37, "neighbours_A": {"Al": [2.5, 2.53, 2.53, 2.56, 2.6, 2.66, 2.66], "Rh": [2.75, 2.95, 2.95, 2.97, 3.03, 3.03]}, "next_atom_beyond_those_A": 3.73, "Voronoi_volume_A3": 13.7}, "nearest_atom_to_that_site_now_A": 2.22, "Zn_to_that_A": 5.08, "over_the_lowest_form_eV": {"r²SCAN": 0.0}}, {"form": "B", "Zn": {"height_A": 1.27, "neighbours_A": {"Rh": [2.56, 2.91, 2.96, 2.97, 2.98, 3.07], "Al": [2.62, 2.62, 2.63, 2.64, 2.65, 2.68, 2.7]}, "next_atom_beyond_those_A": 3.62, "Voronoi_volume_A3": 14.2, "from_the_nearest_Rh_site_A": 0.11, "Bader_charge_e": -0.28}, "emptiest_Rh_site_before_it_was_emptied": {"height_A": 1.37, "neighbours_A": {"Al": [2.5, 2.53, 2.53, 2.56, 2.6, 2.66, 2.66], "Rh": [2.75, 2.95, 2.95, 2.97, 3.03, 3.03]}, "next_atom_beyond_those_A": 3.73, "Voronoi_volume_A3": 13.7}, "nearest_atom_to_that_site_now_A": 2.4, "Zn_to_that_A": 4.19, "over_the_lowest_form_eV": {"r²SCAN": 0.1}}, {"form": "C", "Zn": {"height_A": 0.0, "neighbours_A": {"Al": [2.52, 2.52, 2.7, 2.7, 3.04, 3.04, 3.22, 3.22, 3.22, 3.22], "Rh": [2.61, 2.61]}, "next_atom_beyond_those_A": 3.79, "Voronoi_volume_A3": 16.9, "from_the_nearest_Rh_site_A": 1.4, "Bader_charge_e": -0.49}, "emptiest_Rh_site_before_it_was_emptied": {"height_A": 1.37, "neighbours_A": {"Al": [2.5, 2.53, 2.53, 2.56, 2.6, 2.66, 2.66], "Rh": [2.75, 2.95, 2.95, 2.97, 3.03, 3.03]}, "next_atom_beyond_those_A": 3.73, "Voronoi_volume_A3": 13.7}, "nearest_atom_to_that_site_now_A": 1.4, "Zn_to_that_A": 1.4, "over_the_lowest_form_eV": {"r²SCAN": 0.45}}, {"form": "D", "Zn": {"height_A": 1.24, "neighbours_A": {"Rh": [2.53, 2.93, 2.94, 3.0, 3.01, 3.06], "Al": [2.63, 2.63, 2.64, 2.64, 2.66, 2.68, 2.7]}, "next_atom_beyond_those_A": 3.62, "Voronoi_volume_A3": 14.2, "from_the_nearest_Rh_site_A": 0.14, "Bader_charge_e": -0.3}, "emptiest_Rh_site_before_it_was_emptied": {"height_A": 2.51, "neighbours_A": {"Al": [2.56, 2.56, 2.57, 2.57, 2.59, 2.59, 2.59, 2.65], "Rh": [2.95, 2.95, 2.98, 2.98, 3.0, 3.05]}, "next_atom_beyond_those_A": 4.19, "Voronoi_volume_A3": 13.3}, "nearest_atom_to_that_site_now_A": 2.44, "Zn_to_that_A": 4.62, "over_the_lowest_form_eV": {"r²SCAN": 0.46}}, {"form": "E", "Zn": {"height_A": 0.03, "neighbours_A": {"Al": [2.57, 2.64, 2.71, 2.72, 2.72, 2.73, 2.78, 2.79], "Rh": [2.86, 2.86, 2.91, 2.97, 3.04]}, "next_atom_beyond_those_A": 4.11, "Voronoi_volume_A3": 14.8, "from_the_nearest_Rh_site_A": 0.11, "Bader_charge_e": -0.49}, "emptiest_Rh_site_before_it_was_emptied": {"height_A": 1.37, "neighbours_A": {"Al": [2.5, 2.53, 2.53, 2.56, 2.6, 2.66, 2.66], "Rh": [2.75, 2.95, 2.95, 2.97, 3.03, 3.03]}, "next_atom_beyond_those_A": 3.73, "Voronoi_volume_A3": 13.7}, "nearest_atom_to_that_site_now_A": 2.42, "Zn_to_that_A": 3.05, "over_the_lowest_form_eV": {"r²SCAN": 0.86}}, {"form": "F", "Zn": {"height_A": 1.42, "neighbours_A": {"Rh": [2.5, 2.57, 2.64, 2.68, 2.97], "Al": [2.53, 2.68, 2.71, 2.73, 2.84, 3.14]}, "next_atom_beyond_those_A": 3.29, "Voronoi_volume_A3": 15.2, "from_the_nearest_Rh_site_A": 2.22, "Bader_charge_e": 0.03}, "antisites": ["Al on Rh, 4.2 Å from the empty site", "Zn on Al, 2.6 Å from the empty site"], "element_of_the_empty_site": "Rh", "emptiest_Rh_site_before_it_was_emptied": {"height_A": 1.37, "neighbours_A": {"Al": [2.5, 2.53, 2.53, 2.56, 2.6, 2.66, 2.66], "Rh": [2.75, 2.95, 2.95, 2.97, 3.03, 3.03]}, "next_atom_beyond_those_A": 3.73, "Voronoi_volume_A3": 13.7}, "nearest_atom_to_that_site_now_A": 0.37, "Zn_to_that_A": 2.81, "host_atoms_well_off_their_sites": 1, "over_the_lowest_form_eV": {"r²SCAN": 0.86}}, {"form": "G", "Zn": {"height_A": 0.05, "neighbours_A": {"Al": [2.55, 2.67, 2.7, 2.74, 2.77, 2.77, 2.8, 2.8], "Rh": [2.87, 2.87, 2.92, 2.92, 3.02, 3.1]}, "next_atom_beyond_those_A": 4.16, "Voronoi_volume_A3": 14.8, "from_the_nearest_Rh_site_A": 0.14, "Bader_charge_e": -0.3}, "emptiest_Rh_site_before_it_was_emptied": {"height_A": 2.51, "neighbours_A": {"Al": [2.56, 2.56, 2.57, 2.57, 2.59, 2.59, 2.59, 2.65], "Rh": [2.95, 2.95, 2.98, 2.98, 3.0, 3.05]}, "next_atom_beyond_those_A": 4.19, "Voronoi_volume_A3": 13.3}, "nearest_atom_to_that_site_now_A": 2.43, "Zn_to_that_A": 4.11, "over_the_lowest_form_eV": {"r²SCAN": 1.1}}, {"form": "H", "Zn": {"height_A": 1.17, "neighbours_A": {"Rh": [2.47, 2.54, 2.66, 2.68, 2.74], "Al": [2.51, 2.57, 2.6, 2.79, 2.8, 2.86]}, "next_atom_beyond_those_A": 3.15, "Voronoi_volume_A3": 13.4, "from_the_nearest_Rh_site_A": 0.61, "Bader_charge_e": -0.15}, "emptiest_Rh_site_before_it_was_emptied": {"height_A": 1.37, "neighbours_A": {"Al": [2.5, 2.53, 2.53, 2.56, 2.6, 2.66, 2.66], "Rh": [2.75, 2.95, 2.95, 2.97, 3.03, 3.03]}, "next_atom_beyond_those_A": 3.73, "Voronoi_volume_A3": 13.7}, "nearest_atom_to_that_site_now_A": 0.9, "Zn_to_that_A": 4.59, "host_atoms_well_off_their_sites": 2, "over_the_lowest_form_eV": {"r²SCAN": 1.5}}, {"form": "I", "Zn": {"height_A": 2.47, "neighbours_A": {"Rh": [2.5, 2.84, 2.9, 2.93, 3.01, 3.01], "Al": [2.57, 2.6, 2.61, 2.63, 2.64, 2.67, 2.7]}, "next_atom_beyond_those_A": 3.52, "Voronoi_volume_A3": 13.7, "from_the_nearest_Rh_site_A": 0.11, "Bader_charge_e": -0.33}, "emptiest_Rh_site_before_it_was_emptied": {"height_A": 1.37, "neighbours_A": {"Al": [2.5, 2.53, 2.53, 2.56, 2.6, 2.66, 2.66], "Rh": [2.75, 2.95, 2.95, 2.97, 3.03, 3.03]}, "next_atom_beyond_those_A": 3.73, "Voronoi_volume_A3": 13.7}, "nearest_atom_to_that_site_now_A": 1.07, "Zn_to_that_A": 4.16, "host_atoms_well_off_their_sites": 2, "over_the_lowest_form_eV": {"r²SCAN": 1.56}}, {"form": "J", "Zn": {"height_A": 1.28, "neighbours_A": {"Rh": [2.54, 2.58, 2.59, 2.61, 2.64], "Al": [2.59, 2.63, 2.98, 2.98, 3.0, 3.02, 3.03]}, "next_atom_beyond_those_A": 3.63, "Voronoi_volume_A3": 15.2, "from_the_nearest_Rh_site_A": 2.57, "Bader_charge_e": 0.07}, "antisites": ["Al on Rh, 3.0 Å from the empty site", "Zn on Al, 2.6 Å from the empty site"], "element_of_the_empty_site": "Rh", "emptiest_Rh_site_before_it_was_emptied": {"height_A": 0.0, "neighbours_A": {"Al": [2.57, 2.59, 2.62, 2.62, 2.64, 2.64, 2.64, 2.64], "Rh": [3.03, 3.03, 3.03, 3.03, 3.05, 3.05]}, "next_atom_beyond_those_A": 4.21, "Voronoi_volume_A3": 14.0}, "nearest_atom_to_that_site_now_A": 2.52, "Zn_to_that_A": 2.61, "host_atoms_well_off_their_sites": 1, "over_the_lowest_form_eV": {"r²SCAN": 1.57}}], "main_hops": [{"hop": 1, "between_forms": ["C", "D"], "atoms_that_move_A": [["Rh", 3.04], ["Zn", 1.26]], "Zn_at_the_top": {"height_A": 0.21, "neighbours_A": {"Rh": [2.48, 2.58, 2.62], "Al": [2.57, 2.6, 2.69, 2.71]}, "next_atom_beyond_those_A": 3.03, "Voronoi_volume_A3": 15.8, "Bader_charge_e": -0.14}, "top_over_its_two_ends_eV": {"r²SCAN": [2.65, 2.65]}, "top_over_the_lowest_form_eV": {"r²SCAN": 3.11}}, {"hop": 2, "between_forms": ["E", "G"], "atoms_that_move_A": [["Rh", 3.01]], "Rh_at_the_top": {"height_A": 1.73, "neighbours_A": {"Al": [2.34, 2.34, 2.39, 2.4]}, "next_atom_beyond_those_A": 3.17, "Voronoi_volume_A3": 17.2, "Bader_charge_e": -1.68}, "top_over_its_two_ends_eV": {"r²SCAN": [2.83, 2.59]}, "top_over_the_lowest_form_eV": {"r²SCAN": 3.69}}, {"hop": 3, "between_forms": ["I", "H"], "atoms_that_move_A": [["Zn", 3.45]], "Zn_at_the_top": {"height_A": 1.84, "neighbours_A": {"Al": [2.22, 2.34, 2.43], "Rh": [2.33]}, "next_atom_beyond_those_A": 2.82, "Voronoi_volume_A3": 16.0, "Bader_charge_e": -0.55}, "top_over_its_two_ends_eV": {"r²SCAN": [2.27, 2.33]}, "top_over_the_lowest_form_eV": {"r²SCAN": 3.84}}, {"hop": 4, "between_forms": ["J", "F"], "atoms_that_move_A": [["Rh", 3.09]], "Rh_at_the_top": {"height_A": 1.29, "neighbours_A": {"Al": [2.31, 2.36, 2.4], "Zn": [2.4]}, "next_atom_beyond_those_A": 2.92, "Voronoi_volume_A3": 17.2, "Bader_charge_e": -1.73}, "top_over_its_two_ends_eV": {"r²SCAN": [2.66, 3.36]}, "top_over_the_lowest_form_eV": {"r²SCAN": 4.23}}], "lowest_route_along_[1-10]": {"hops_in_a_repeat": 10, "repeat_A": {"[1-10]": 4.21, "[11-1]": 0.0}, "highest_hop": 2, "migration_barrier_eV": {"r²SCAN": 3.69, "PBEsol": 3.59, "RPBE": 3.2}}, "lowest_route_along_[11-1]": {"highest_hop": 4, "migration_barrier_eV": {"r²SCAN": 4.23, "PBEsol": 4.14, "RPBE": 3.8}}}], "result": {"in the perfect crystal": {"migration_barrier_eV": {"r²SCAN": 3.59, "PBEsol": 3.5, "RPBE": 3.13}}, "along [1-10]": {"migration_barrier_eV": {"r²SCAN": 3.69, "PBEsol": 3.59, "RPBE": 3.2}}, "along [11-1]": {"migration_barrier_eV": {"r²SCAN": 4.23, "PBEsol": 4.14, "RPBE": 3.8}}, "segregation_energy_eV_negative_if_bound": {"r²SCAN": -1.25, "PBEsol": -1.16, "RPBE": -1.11}, "easiest_top_over_the_lowest_state_in_the_perfect_crystal_eV": {"r²SCAN": 2.44, "PBEsol": 2.43, "RPBE": 2.1}, "easiest_direction_less_the_perfect_crystal_eV": {"r²SCAN": 0.1, "PBEsol": 0.09, "RPBE": 0.07}, "agreement": "The methods agree on the sign. In r²SCAN, PBEsol and RPBE the migration barrier is higher along the boundary. They span 0.03 eV, or 30% of the largest.", "with_the_segregation_energy_counted": {"about": "That difference plus the segregation energy is the change in the activation energy of the flux that this defect carries, while it's dilute and in equilibrium with the perfect crystal. A strongly bound one soon fills its sites, and then gains less. Another defect may carry more.", "easiest_direction_less_the_perfect_crystal_eV": {"r²SCAN": -1.15, "PBEsol": -1.07, "RPBE": -1.04}, "agreement": "The methods agree on the sign. In r²SCAN, PBEsol and RPBE that flux has a lower activation energy along the boundary. They span 0.11 eV, or 10% of the largest."}, "log10_rates": {"about": "The common logarithm of (kT/h) exp(−E/kT), per second, with that migration barrier as E. The prefactor is assumed, and entropies and correlation are left out, so it may be off by a few powers of ten. It's for a defect that is already there.", "at_100_C": {"easiest direction": {"r²SCAN": -36.9, "PBEsol": -35.6, "RPBE": -30.3, "spread": 6.6}, "perfect crystal": {"r²SCAN": -35.6, "PBEsol": -34.4, "RPBE": -29.4, "spread": 6.2}}, "at_400_C": {"easiest direction": {"r²SCAN": -14.5, "PBEsol": -13.7, "RPBE": -10.8, "spread": 3.7}, "perfect crystal": {"r²SCAN": -13.7, "PBEsol": -13.1, "RPBE": -10.3, "spread": 3.4}}}}, "structures": {"of": "Zn in place of Rh, with one Rh vacancy, at the boundary, relaxed in r²SCAN", "cell_A": [[8.4246, 5.159, 0.0], [-8.4246, 5.159, 0.0], [0.0, 0.0, 29.5467]], "boundary_at_z_A": 14.77, "symbols": "Al Al Al Al Al Al Al Al Al Al Al Al Rh Rh Rh Rh Rh Rh Rh Rh Rh Rh Rh Rh Al Al Al Al Al Al Al Al Al Al Al Al Al Al Al Al Al Al Al Al Al Al Al Al Al Al Al Al Al Al Al Al Al Al Al Al Al Al Al Al Al Al Al Al Al Al Al Al Al Al Al Al Al Al Al Al Al Al Al Al Al Al Al Al Al Al Al Al Al Al Al Al Al Al Al Al Al Al Al Al Al Al Al Al Rh Rh Rh Rh Rh Rh Rh Rh Rh Rh Rh Rh Rh Rh Rh Rh Rh Rh Rh Rh Rh Rh Rh Rh Rh Rh Rh Rh Rh Rh Rh Rh Rh Rh Rh Rh Rh Rh Rh Rh Rh Rh Rh Rh Rh Rh Rh Rh Rh Rh Rh Rh Rh Rh Rh Rh Rh Rh Rh Rh Rh Rh Rh Rh Rh Rh Rh Rh Rh Rh Rh Rh Rh Rh Rh Rh Rh Rh Rh Rh Rh Rh Zn", "lowest_form_A": [[-2.11, 5.2, 0.0], [-4.21, 6.93, 1.34], [-4.21, 6.93, 28.21], [2.11, 0.04, 0.0], [0.0, 1.77, 1.34], [0.0, 1.77, 28.21], [2.11, 5.2, 0.0], [0.0, 6.93, 1.34], [0.0, 6.93, 28.21], [6.32, 5.2, 0.0], [4.21, 6.93, 1.34], [4.21, 6.93, 28.21], [-2.11, 7.79, 0.0], [-4.21, 9.49, 1.37], [-4.21, 9.49, 28.17], [2.11, 2.63, 0.0], [0.0, 4.33, 1.37], [0.0, 4.33, 28.17], [2.11, 7.79, 0.0], [0.0, 9.49, 1.37], [0.0, 9.49, 28.17], [6.32, 7.79, 0.0], [4.21, 9.49, 1.37], [4.21, 9.49, 28.17], [-2.1, 8.61, 2.48], [-4.21, 5.17, 3.73], [-2.1, 6.87, 4.95], [-4.21, 8.59, 6.19], [-2.1, 5.14, 7.39], [-4.21, 6.86, 8.62], [-2.1, 8.56, 9.84], [-4.2, 10.32, 11.15], [-2.06, 6.85, 12.28], [-4.2, 8.67, 13.43], [-2.1, 10.31, 14.74], [-4.2, 8.57, 16.09], [-2.11, 6.89, 17.23], [-4.21, 10.35, 18.45], [-2.1, 8.62, 19.7], [-4.21, 6.9, 20.94], [-2.1, 5.18, 22.15], [-4.21, 8.62, 23.36], [-2.1, 6.9, 24.6], [-4.21, 5.19, 25.82], [-2.1, 8.62, 27.06], [2.11, 3.46, 2.48], [0.0, 0.01, 3.73], [2.11, 1.71, 4.95], [0.0, 3.43, 6.18], [2.11, -0.02, 7.39], [-0.0, 1.68, 8.61], [2.11, 3.4, 9.84], [-0.01, 5.1, 11.06], [2.08, 1.69, 12.28], [-0.0, 3.38, 13.42], [2.12, 5.15, 14.74], [0.03, 3.44, 16.11], [2.12, 1.73, 17.23], [0.01, 5.18, 18.5], [2.11, 3.46, 19.7], [0.0, 1.74, 20.94], [2.11, 0.02, 22.15], [0.0, 3.46, 23.36], [2.11, 1.74, 24.6], [0.0, 0.03, 25.82], [2.11, 3.46, 27.06], [2.11, 8.61, 2.48], [0.0, 5.17, 3.73], [2.11, 6.87, 4.95], [0.0, 8.59, 6.18], [2.12, 5.14, 7.4], [0.01, 6.84, 8.61], [2.12, 8.57, 9.85], [0.02, 10.26, 11.06], [2.14, 6.81, 12.32], [0.02, 8.54, 13.42], [2.04, 10.28, 14.81], [-0.01, 8.6, 16.11], [2.13, 6.89, 17.23], [0.0, 10.34, 18.49], [2.11, 8.62, 19.71], [0.01, 6.9, 20.94], [2.11, 5.18, 22.15], [0.0, 8.62, 23.36], [2.11, 6.9, 24.6], [0.0, 5.18, 25.82], [2.11, 8.62, 27.06], [6.32, 8.61, 2.48], [4.21, 5.17, 3.73], [6.32, 6.87, 4.95], [4.22, 8.59, 6.18], [6.32, 5.14, 7.4], [4.22, 6.84, 8.61], [6.32, 8.57, 9.85], [4.22, 10.27, 11.03], [6.3, 6.8, 12.32], [4.22, 8.2, 13.47], [6.41, 10.28, 14.81], [4.22, 8.57, 16.09], [6.3, 6.89, 17.23], [4.22, 10.34, 18.48], [6.33, 8.62, 19.71], [4.22, 6.9, 20.94], [6.32, 5.18, 22.15], [4.22, 8.62, 23.36], [6.32, 6.9, 24.6], [4.21, 5.18, 25.82], [6.32, 8.62, 27.06], [-2.1, 6.05, 2.51], [-4.21, 7.74, 3.78], [-2.1, 9.46, 4.97], [-4.21, 6.01, 6.18], [-2.1, 7.72, 7.4], [-4.21, 9.43, 8.62], [-2.11, 5.98, 9.84], [-4.2, 7.69, 11.07], [-2.09, 9.39, 12.26], [-2.09, 7.72, 14.75], [-4.2, 6.0, 16.08], [-2.1, 9.46, 17.27], [-4.2, 7.76, 18.52], [-2.1, 6.04, 19.72], [-4.21, 9.49, 20.93], [-2.1, 7.76, 22.15], [-4.21, 6.04, 23.36], [-2.1, 9.48, 24.58], [-4.21, 7.76, 25.77], [-2.1, 6.06, 27.03], [2.11, 0.89, 2.51], [0.0, 2.58, 3.78], [2.11, 4.3, 4.96], [0.0, 0.84, 6.18], [2.11, 2.56, 7.4], [0.0, 4.28, 8.61], [2.12, 0.82, 9.83], [-0.02, 2.53, 10.98], [2.11, 4.24, 12.26], [0.01, 0.81, 13.39], [2.12, 2.56, 14.75], [0.0, 0.88, 16.15], [2.12, 4.3, 17.27], [0.01, 2.6, 18.54], [2.12, 0.88, 19.72], [0.01, 4.33, 20.94], [2.11, 2.6, 22.15], [0.0, 0.88, 23.36], [2.11, 4.32, 24.58], [0.0, 2.6, 25.77], [2.11, 0.9, 27.03], [2.11, 6.05, 2.51], [0.0, 7.74, 3.78], [2.11, 9.46, 4.96], [0.0, 6.0, 6.18], [2.11, 7.72, 7.4], [0.01, 9.44, 8.61], [2.13, 5.97, 9.84], [0.03, 7.69, 10.99], [2.18, 9.42, 12.31], [0.01, 5.97, 13.39], [2.07, 7.71, 14.78], [0.01, 6.04, 16.16], [2.11, 9.46, 17.28], [0.01, 7.76, 18.54], [2.12, 6.04, 19.71], [0.0, 9.48, 20.94], [2.11, 7.76, 22.15], [0.0, 6.04, 23.36], [2.11, 9.48, 24.58], [0.0, 7.76, 25.77], [2.11, 6.06, 27.03], [6.32, 6.05, 2.51], [4.21, 7.74, 3.78], [6.32, 9.46, 4.96], [4.22, 6.0, 6.18], [6.32, 7.72, 7.4], [4.22, 9.44, 8.59], [6.31, 5.97, 9.84], [4.22, 7.7, 11.02], [6.26, 9.42, 12.31], [6.38, 7.71, 14.78], [4.22, 5.98, 16.04], [6.33, 9.46, 17.28], [4.22, 7.77, 18.53], [6.32, 6.04, 19.71], [4.22, 9.49, 20.94], [6.32, 7.76, 22.15], [4.22, 6.04, 23.36], [6.32, 9.48, 24.58], [4.21, 7.76, 25.77], [6.32, 6.06, 27.03], [-4.2, 5.91, 13.52]], "top_of_the_easiest_route_A": [[-2.11, 5.2, 0.0], [-4.21, 6.93, 1.34], [-4.21, 6.93, 28.21], [2.11, 0.04, 0.0], [0.0, 1.77, 1.34], [0.0, 1.77, 28.21], [2.11, 5.2, 0.0], [0.0, 6.93, 1.34], [0.0, 6.93, 28.21], [6.32, 5.2, 0.0], [4.21, 6.93, 1.34], [4.21, 6.93, 28.21], [-2.11, 7.79, 0.0], [-4.21, 9.49, 1.37], [-4.21, 9.49, 28.17], [2.11, 2.63, 0.0], [0.0, 4.33, 1.37], [0.0, 4.33, 28.17], [2.11, 7.79, 0.0], [0.0, 9.49, 1.37], [0.0, 9.49, 28.17], [6.32, 7.79, 0.0], [4.21, 9.49, 1.37], [4.21, 9.49, 28.17], [-2.11, 8.62, 2.48], [-4.21, 5.17, 3.72], [-2.11, 6.88, 4.94], [-4.22, 8.6, 6.16], [-2.11, 5.14, 7.36], [-4.22, 6.86, 8.58], [-2.12, 8.6, 9.81], [-4.23, 10.27, 11.03], [-2.08, 6.9, 12.1], [-4.3, 8.39, 13.41], [-2.09, 10.3, 14.78], [-4.26, 8.62, 16.1], [-2.08, 6.87, 17.33], [-4.19, 10.33, 18.5], [-2.09, 8.62, 19.73], [-4.2, 6.89, 20.95], [-2.09, 5.17, 22.18], [-4.2, 8.62, 23.38], [-2.1, 6.9, 24.61], [-4.21, 5.18, 25.82], [-2.1, 8.62, 27.07], [2.1, 3.46, 2.48], [-0.0, 0.01, 3.72], [2.1, 1.72, 4.94], [-0.01, 3.43, 6.18], [2.11, -0.02, 7.38], [-0.01, 1.69, 8.59], [2.1, 3.41, 9.82], [-0.08, 5.08, 11.07], [2.13, 1.65, 12.3], [-0.12, 3.43, 13.38], [2.04, 5.13, 14.76], [0.03, 3.39, 16.12], [2.15, 1.71, 17.21], [0.03, 5.16, 18.54], [2.13, 3.45, 19.72], [0.02, 1.73, 20.96], [2.12, 0.02, 22.16], [0.01, 3.46, 23.38], [2.12, 1.74, 24.6], [0.01, 0.02, 25.82], [2.11, 3.46, 27.07], [2.1, 8.62, 2.48], [-0.0, 5.17, 3.72], [2.1, 6.88, 4.94], [-0.0, 8.6, 6.17], [2.09, 5.14, 7.39], [-0.01, 6.85, 8.58], [2.11, 8.57, 9.82], [0.01, 10.27, 11.05], [2.06, 6.78, 12.3], [0.08, 8.6, 13.38], [2.17, 10.32, 14.74], [0.05, 8.61, 16.16], [2.15, 6.89, 17.29], [0.01, 10.33, 18.51], [2.13, 8.62, 19.72], [0.02, 6.89, 20.96], [2.12, 5.18, 22.17], [0.01, 8.62, 23.38], [2.12, 6.9, 24.61], [0.01, 5.18, 25.82], [2.11, 8.62, 27.07], [6.32, 8.62, 2.48], [4.21, 5.17, 3.73], [6.32, 6.88, 4.95], [4.21, 8.59, 6.16], [6.31, 5.16, 7.39], [4.21, 6.85, 8.62], [6.32, 8.59, 9.91], [4.18, 10.3, 10.93], [6.3, 6.9, 12.3], [4.06, 8.21, 13.52], [6.56, 10.17, 15.02], [4.24, 8.6, 16.13], [6.33, 6.85, 17.28], [4.23, 10.35, 18.46], [6.34, 8.6, 19.76], [4.23, 6.89, 20.96], [6.33, 5.17, 22.17], [4.22, 8.62, 23.38], [6.33, 6.9, 24.61], [4.22, 5.18, 25.82], [6.32, 8.62, 27.07], [-2.11, 6.05, 2.51], [-4.22, 7.74, 3.77], [-2.11, 9.47, 4.94], [-4.22, 6.01, 6.17], [-2.11, 7.74, 7.36], [-4.22, 9.45, 8.58], [-2.11, 5.98, 9.75], [-4.23, 7.71, 11.0], [-2.11, 9.36, 12.32], [-4.1, 6.05, 15.98], [-2.09, 9.41, 17.25], [-4.18, 7.74, 18.52], [-2.09, 6.02, 19.76], [-4.2, 9.47, 20.95], [-2.09, 7.76, 22.17], [-4.2, 6.03, 23.37], [-2.1, 9.48, 24.6], [-4.21, 7.76, 25.77], [-2.1, 6.06, 27.04], [2.1, 0.89, 2.51], [-0.0, 2.58, 3.78], [2.1, 4.3, 4.95], [0.0, 0.85, 6.17], [2.1, 2.57, 7.38], [-0.02, 4.27, 8.6], [2.11, 0.82, 9.8], [0.01, 2.52, 10.98], [2.05, 4.22, 12.26], [0.0, 0.84, 13.38], [2.05, 2.56, 14.77], [0.0, 0.84, 16.15], [2.11, 4.28, 17.3], [0.02, 2.58, 18.56], [2.13, 0.88, 19.72], [0.02, 4.31, 20.96], [2.12, 2.6, 22.16], [0.01, 0.87, 23.38], [2.12, 4.32, 24.6], [0.01, 2.6, 25.78], [2.11, 0.9, 27.04], [2.1, 6.05, 2.51], [-0.0, 7.74, 3.77], [2.1, 9.46, 4.95], [-0.0, 6.01, 6.17], [2.1, 7.72, 7.38], [-0.0, 9.44, 8.6], [2.08, 5.98, 9.82], [0.01, 7.7, 10.97], [2.18, 9.42, 12.27], [-0.12, 6.03, 13.39], [2.02, 7.71, 14.82], [0.03, 6.05, 16.22], [2.15, 9.47, 17.27], [0.02, 7.76, 18.57], [2.13, 6.03, 19.74], [0.02, 9.48, 20.96], [2.12, 7.76, 22.17], [0.01, 6.03, 23.38], [2.12, 9.48, 24.59], [0.01, 7.76, 25.77], [2.11, 6.06, 27.04], [6.32, 6.05, 2.51], [4.21, 7.74, 3.77], [6.32, 9.46, 4.95], [4.2, 6.01, 6.17], [6.31, 7.72, 7.38], [4.22, 9.42, 8.57], [6.31, 6.0, 9.84], [4.21, 7.71, 11.03], [5.3, 10.13, 13.05], [4.2, 5.81, 13.4], [6.3, 7.68, 14.8], [4.22, 6.02, 16.16], [6.34, 9.44, 17.35], [4.24, 7.76, 18.56], [6.33, 6.03, 19.75], [4.23, 9.48, 20.95], [6.33, 7.76, 22.18], [4.22, 6.03, 23.38], [6.33, 9.48, 24.6], [4.22, 7.76, 25.78], [6.32, 6.06, 27.04], [-2.07, 7.54, 14.71]]}, "notes_on_the_results": {"doubts": ["For Zn in place of Rh, with one Rh vacancy, at the boundary: in this narrow cell it can travel through its periodic image, by a closed row of displaced atoms or by leaving a part of itself behind, which is no lone defect's route. Such forms, and the hops whose proposed paths do so, were set aside. ", "For Zn in place of Rh, with one Rh vacancy, at the boundary: its route along [11-1] passes a form with an atom on another element's site, and such routes weren't sought systematically."]}, "run_times": ["search for forms and paths on the learned potential PET-MAD, 2 runs (191 atoms): 1,969 to 5,080 s each on 16 vCPUs (AMD EPYC 9755, Intel Xeon 6975P-C).", "r²SCAN relaxations of forms, paths and saddles in the DFT code, 18 runs (191 atoms): 22 to 397 s each on one H100.", "force constants on the learned potential PET-MAD, from which DFT's optimiser starts, 15 runs (191 atoms): 56 to 445 s each on 8 vCPUs (AMD EPYC 9755).", "search for forms and paths on the learned potential PET-MAD, 15 runs (127 to 191 atoms): 2 to 2,114 s each on 8 vCPUs (AMD EPYC, AMD EPYC 9755, Intel Xeon).", "r²SCAN single point, with a search for lower electronic states, in the DFT code, 22 runs (127 to 432 atoms): 30 to 130 s each on one H100.", "PBEsol stresses of the perfect crystal, for its lattice, in the DFT code (2 atoms): 10 s on 16 vCPUs (AMD EPYC).", "PBEsol single point, with a search for lower electronic states, in the DFT code, 6 runs (127 to 191 atoms): 20 to 28 s each on one H100.", "RPBE stresses of the perfect crystal, for its lattice, in the DFT code (2 atoms): 8 s on 16 vCPUs (AMD EPYC).", "RPBE single point, with a search for lower electronic states, in the DFT code, 6 runs (127 to 191 atoms): 18 to 27 s each on one H100.", "r²SCAN single point, with a search for lower electronic states, in the DFT code, 2 runs (128 to 192 atoms): 207 to 923 s each on 16 vCPUs (AMD EPYC).", "PBEsol single point, with a search for lower electronic states, in the DFT code, 2 runs (128 to 192 atoms): 87 to 437 s each on 16 vCPUs (AMD EPYC).", "RPBE single point, with a search for lower electronic states, in the DFT code, 2 runs (128 to 192 atoms): 80 to 378 s each on 16 vCPUs (AMD EPYC).", "r²SCAN relaxations of forms, paths and saddles in the DFT code, 5 runs (127 atoms): 213 to 697 s each on 8 vCPUs (AMD EPYC 9755).", "r²SCAN relaxation (127 atoms): 136 s on 8 vCPUs (AMD EPYC 9755).", "r²SCAN relaxation (431 atoms): 16 s on one H100."]}